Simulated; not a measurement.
{"formula": "Cr23C6", "space_group": "Fm-3m", "property": "relaxed structure and ground state", "method": {"name": "BLYP", "program": "dft", "in_general": "The crystal is relaxed with density functional theory in a plane-wave PAW code, using BLYP, a GGA functional, with spin. DFT starts from a learned potential's guess (PET-MAD or PET-OMat) where that lies near the starting structure, and from the starting structure too where the guess goes far. A few collinear magnetic orders are tried wherever a moment survives, and the relaxation keeps the starting symmetry unless such an order lowers it. All this is at 0 K, for perfectly ordered crystals, without zero-point energy, spin–orbit coupling, a Hubbard U or long-range dispersion forces."}, "values": {"volume_Å3_per_atom": 10.46, "density_g_per_cm3": 6.94, "formation_energy_eV_per_atom": -0.013, "band_gap_eV": 0.0, "magnetic_order": "none"}, "structure": {"cell": {"a": 10.665}, "sites": [["Cr", "4a", 0, 0, 0], ["Cr", "8c", 0.25, 0.25, 0.25], ["Cr", "32f", 0.3808, 0.3808, 0.3808], ["Cr", "48h", 0, 0.1694, 0.1694], ["C", "24e", 0.2783, 0, 0]], "relaxed_in": "BLYP", "starting_structure": "a measured one from the Crystallography Open Database", "before_relaxation": {"space_group": "Fm-3m", "cell": {"a": 10.65}, "sites": [["Cr", "4a", 0, 0, 0], ["Cr", "8c", 0.25, 0.25, 0.25], ["Cr", "32f", 0.3809, 0.3809, 0.3809], ["Cr", "48h", 0, 0.1699, 0.1699], ["C", "24e", 0.2765, 0, 0]]}}, "measured": ["Measured at an unlisted temperature: a = 10.650 Å (Bowman et al., Acta Crystallographica B 28, 3102, 1972; COD 2107332). The relaxed volume is 0.4% larger. In the measured cell, the relaxed fractional coordinates put every atom within 0.02 Å of its measured place."], "notes_on_the_results": {"notes": ["Relaxed Cr₂₃C₆: space group Fm-3m, 29 atoms in the primitive cell, 10.46 Å³ per atom, 6.94 g/cm³", "Neighbours: Cr1 has 12 Cr at 2.56 Å [cuboctahedron]. Cr2 has 16 Cr (4 at 2.42 and 12 at 2.93 Å). Cr3 has 3 C at 2.10 Å and 10 Cr (1 at 2.42, 3 at 2.54 and 6 at 2.64 Å). Cr4 has 2 C at 2.15 Å (155° apart) and 12 Cr at 2.43 to 2.93 Å. C has 8 Cr (4 at 2.10 and 4 at 2.15 Å) [CCr₈ square antiprism].", "Formation energy: −0.013 eV per atom, from antiferromagnetic bcc Cr (space group Im-3m) and graphite (space group P6_3/mmc).", "Magnetism: no moments. No lower state came from starting with parallel or opposed spins.", "Band gap (BLYP): none, so it is a metal. The density of states at the Fermi level, averaged over about 0.1 eV, is 0.75 per eV per atom."]}, "run_times": {"this_calculation": ["The learned potential PET-OMat, first guess at the structure, which DFT may not use (29 atoms): 7 s on 4 vCPUs (Intel Xeon).", "BLYP single point, 15 runs (29 atoms): from 11 s (3×3×3 k-mesh, spin-polarised) to 2.3 min (5×5×5 k-mesh, spin-polarised, light settings) on 4 vCPUs (AMD EPYC), summing to 7.1 min.", "BLYP single point, 5 runs (spin-polarised, light settings): from 25 s (58 atoms, 64 k-points) to 2.2 min (29 atoms, 5×5×5 k-mesh) on 16 vCPUs, summing to 6.0 min.", "BLYP relaxation, 5 runs (29 atoms, 5×5×5 k-mesh): from 11 s (6 steps) to 40 s (spin-polarised, 8 steps) on 16 vCPUs, summing to 2.3 min.", "BLYP single point, 3 runs (29 atoms, 5×5×5 k-mesh, spin-polarised, light settings): 39 to 72 s each on 4 vCPUs (AMD EPYC), summing to 2.7 min.", "BLYP single point, 3 runs (29 atoms, 5×5×5 k-mesh, spin-polarised, light settings): 1.7 to 3.3 min each on 16 vCPUs, summing to 8.2 min.", "BLYP single point, with its SCF unconverged, 2 runs (29 atoms, 5×5×5 k-mesh, spin-polarised, light settings): 2.9 to 3.5 min each on 4 vCPUs (AMD EPYC).", "BLYP single point with band energies (29 atoms, 6×6×6 k-mesh, bands at 47 k-points): 9 s on 16 vCPUs (AMD EPYC).", "Together these used 5.5 vCPU-hours."]}}